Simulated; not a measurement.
{"formula": "Gd2HfS5", "space_group": "Pnma", "property": "relaxed structure and formation energy", "method": {"name": "r²SCAN", "program": "dft", "known_error": "On compounds other than oxides and halides in our tests, it missed measured formation enthalpies by 0.06 eV per atom and volumes by 1.6% on average. Its competing phases and elements may have used any of our builds. Put on one zero, their energies agreed within 0.13 meV per atom in nine of ten, but about one magnetic run in fifty ended in another state."}, "notes": ["A learned potential took the relaxation's first steps, and DFT finished it. No distortion of lower symmetry was looked for, except any that an order of spins or orbitals brings, so the crystal may be unstable against one.", "The values with spin–orbit coupling rest on a further run, with no atom moved and the spins started along c. All the others leave it out.", "The hull is built from a list of measured and predicted phases of these elements, in the same method. Most of those were relaxed by a learned potential and then loosely by DFT, which in a few left the potential's cell as it was.", "In our tests the cohesive energies of 22 transition metals missed by 0.4 eV per atom on average, and a compound carries its elements' errors in proportion.", "A label such as S1 counts that element's sites, in the structure's order.", "Our list of phases has no other structure of this formula, so none was compared.", "The gap in r²SCAN is typically 20 to 30% too narrow, by our tests.", "r²SCAN can choose the wrong magnetic order, or give one to a crystal that really has none."], "structure": {"cell": {"a": 11.547, "b": 7.815, "c": 7.293}, "sites": [["Gd", "8d", 0.1778, 0.002, 0.0261], ["Hf", "4c", 0.4939, 0.25, 0.0744], ["S", "4c", 0.2067, 0.25, 0.3147], ["S", "4c", 0.318, 0.25, 0.837], ["S", "4c", 0.4959, 0.25, 0.4457], ["S", "8d", 0.0904, 0.0356, 0.662]], "relaxed_in": "r²SCAN", "before_relaxation": {"source": "a calculated one from the Materials Project", "space_group": "Pnma", "cell": {"a": 11.52, "b": 7.812, "c": 7.283}, "sites": [["Gd", "8d", 0.1774, 0.0019, 0.0282], ["Hf", "4c", 0.4937, 0.25, 0.0737], ["S", "4c", 0.2065, 0.25, 0.3166], ["S", "4c", 0.3175, 0.25, 0.8381], ["S", "4c", 0.4959, 0.25, 0.4451], ["S", "8d", 0.0896, 0.0354, 0.663]]}}, "values": {"formation_energy_eV_per_atom": -2.16, "energy_above_hull_meV_per_atom": 0, "cohesive_energy_eV_per_atom": 5.81, "band_gap_eV": 1.47, "gap_is_direct": true, "least_direct_gap_eV": 1.47, "density_g_per_cm3": 6.59, "volume_Å3_per_atom": 20.57, "magnetic_order": "antiferromagnetic", "kind_of_order_is_decided_in_this_method": true, "net_moment_μB_per_formula_unit": 0.0, "formation_energy_with_spin_orbit_eV_per_atom": -2.158, "band_gap_with_spin_orbit_eV": 1.44, "dimensions_of_bonding": 3, "is_polar": false, "nearest_neighbours_Å": {"Hf–S": 2.52, "Gd–S": 2.83}, "neighbours": {"Gd": "8 S at 2.83 to 3.00 Å [1 more S at 3.85 Å]", "Hf": "7 S at 2.52 to 2.71 Å", "S1": "1 Hf at 2.59 Å and 4 Gd (2 at 2.83 and 2 at 2.88 Å)", "S2": "1 Hf at 2.67 Å and 4 Gd (2 at 2.88 and 2 at 3.00 Å)", "S3": "1 Hf at 2.71 Å and 4 Gd at 2.87 Å", "S4": "2 Hf at 2.52 and 2.65 Å and 2 Gd at 2.85 and 2.87 Å"}, "shortest_distances_of_other_pairs_Å": {"Gd–Gd": 3.88}, "lowest_mixture_of_other_formulas": [{"formula": "Gd2S3", "space_group": "Pnma", "share_of_atoms": 0.625, "formation_energy_eV_per_atom": -2.356, "structure_is_from": "the Materials Project"}, {"formula": "HfS2", "space_group": "P-3m1", "share_of_atoms": 0.375, "formation_energy_eV_per_atom": -1.804, "structure_is_from": "the Materials Project"}], "energy_above_that_mixture_meV_per_atom": -11}, "notes_on_the_results": {"notes": ["Through its 8 S, Gd shares faces with 4 Gd, edges with 1 Gd and 4 Hf, and corners with 6 Gd and 2 Hf. Through its 7 S, Hf shares edges with 8 Gd and 2 Hf, and corners with 4 Gd.", "The formation energy is relative to ferromagnetic hcp Gd, hcp Hf and orthorhombic S₈.", "The relaxed crystal is itself among the listed phases, one from the Materials Project, and the Materials Project or the COD lists a sample in its space group.", "The band gap is direct, at Γ."]}, "run_times": {"relaxation_and_ground_state": ["The learned potential PET-OMat, first guess at the structure, which DFT may not use (32 atoms): 9 s on 4 vCPUs (Intel Xeon).", "r²SCAN single point, 3 runs (32 atoms, spin-polarised): from 18 s (18 k-points) to 43 s (72 k-points) on 16 vCPUs, summing to 1.7 min.", "r²SCAN single point, 5 runs (spin-polarised, light settings): from 27 s (32 atoms, 18 k-points) to 2.8 min (64 atoms, 9 k-points) on 4 vCPUs, summing to 6.6 min.", "r²SCAN relaxation (32 atoms, 18 k-points, spin-polarised, 6 steps): 2.0 min on 4 vCPUs (Intel Xeon 6975P-C).", "r²SCAN single point, 30 runs (spin-polarised): from 14 s (32 atoms, 18 k-points, light settings) to 2.2 min (32 atoms, 72 k-points) on 16 vCPUs, summing to 13 min.", "r²SCAN single point (32 atoms, 16 k-points, spin-polarised, light settings): 61 s on 4 vCPUs (AMD EPYC).", "r²SCAN single point with band energies, 2 runs (32 atoms, 72 k-points, spin-polarised): 5 s (bands at 4 k-points) and 6 s (bands at 54 k-points) on one H100 GPU.", "r²SCAN single point with band energies (32 atoms, 12 k-points, bands at 13 k-points, spin-polarised): 23 s on 16 vCPUs (Intel Xeon).", "r²SCAN+SOC single point with band energies (32 atoms, 12 k-points, bands at 13 k-points): 15 min on 16 vCPUs (AMD EPYC).", "Together these used 8.5 vCPU-hours and 11 s of an H100."]}}